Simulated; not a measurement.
{"formula": "AgInGeSe4", "space_group": "I-4", "property": "large polarons", "method": {"name": "r²SCAN+rVV10, by Fröhlich's model and Feynman's solution of it, from the band masses, the Born charges and the vibrations at Γ, with the response to a field in r²SCAN", "program": "dft", "known_error": "In our tests on six simple semiconductors and halides, the electrons' coupling lay within 20% of the value that follows from measurements in five (listed by Devreese, arXiv:cond-mat/0004497) and was half of it in CuCl (whose measured phonon we took from memory), and holes, edges of d or f bands and compounds of Pb, Bi or Po weren't tested."}, "notes": ["Spin–orbit coupling is left out. Where an edge is made of the levels of In or Se, other than s levels, it can change that carrier's mass severalfold, and the other values change with the mass.", "Masses are in electron masses, at the polar phonons' energy from each band edge, and α is the Fröhlich coupling. The model leaves out short-range forces, which can trap a carrier whatever its α.", "The remaining notes are on the crystal's structure and ground state.", "r²SCAN+rVV10 puts Cu's and Ag's filled d levels too high, so such a compound's gap is typically 0.6 to 1.1 eV too narrow, and can close."], "caution": "Some of these results are doubtful; see the notes after them.", "values": {"electron_frohlich_coupling": 0.329, "electron_polaron_binding_meV": 7.5, "electron_polaron_mass_m_e": 0.16, "hole_frohlich_coupling": 0.926, "hole_polaron_binding_meV": 21, "hole_polaron_mass_m_e": null, "mean_longitudinal_polar_phonon_meV": 23}, "structure": {"cell": {"a": 5.772, "c": 10.904}, "sites": [["Ag", "2a", 0, 0, 0], ["In", "2c", 0, 0.5, 0.25], ["Ge", "2b", 0, 0, 0.5], ["Se", "8g", 0.2012, 0.2572, 0.6324]], "relaxed_in": "r²SCAN+rVV10", "starting_structure": "a calculated one from the Materials Project"}, "ground_state": {"method": "r²SCAN+rVV10", "program": "dft", "energy_above_hull_meV_per_atom": 0, "magnetic_order": "none"}, "notes_on_the_results": {"notes": ["ε∞ is 7.88 and ε₀ is 10.8, and 1/ε∞ − 1/ε₀, as a mean over directions, is 0.0341. The longitudinal polar modes that screen most lie between 13 and 35 meV.", "Electrons, at Γ: the conductivity mass is 0.15, and α uses ⟨√m⟩² = 0.15. Summed over the polar modes, α is 0.33, and with a mean phonon of 23 meV the length √(ħ/2mω) is 33.8 Å. The polaron is bound by 7.5 meV, and its mass is 0.16.", "Holes, at Γ: the conductivity mass is 0.86, and α uses ⟨√m⟩² = 1.2, over 3 bands. Summed over the polar modes, α is 0.93, and with a mean phonon of 23 meV the length √(ħ/2mω) is 11.9 Å. The polaron is bound by 21.4 meV, and its mass is 1.1. With the band's anisotropy, the coupling adds to the polaron's mass, to first order, as α = 1.32 would in a round band. By direction and band, the masses run from about 0.12 to 9.1 or more, so one mass stands for them only roughly. The band is no ellipsoid, and by a rough estimate its warping could change the polaron's mass by over a fifth. So the polaron's mass counts as no value. At 0.34 Å⁻¹ from this edge the band is still within 0.05 eV of it, so these carriers' values are rough.", "Each band within 0.12 eV of an edge is calculated out to 0.4 Å⁻¹ from it, and interpolated smoothly between the calculated directions. The conductivity mass is from the carriers' mean squared speed in those bands, by Boltzmann's weights. Their kT is set to two fifths of the phonons' energy, so that a parabolic band's current would be carried at that energy.", "For the coupling and the range of masses, a band is taken as a parabola in each direction, which understates α and the polaron's mass where it flattens further out. Where it doesn't reach the phonons' energy, the parabola is fitted where it comes nearest to that, and is rough. In the coupling, a split-off band counts by its Boltzmann factor at 300 K, or is left out if it's over 0.04 eV away and flat in some direction. A polaron's mass is the conductivity mass times the factor that Feynman's whole solution gives for the ellipsoid that best fits its band.", "With so narrow a calculated gap, ε∞ and a light band's mass can be far off, and the polarons' values with them."]}, "run_times": {"this_property": ["r²SCAN+rVV10 finite-difference Γ-point phonons with their ground state (7 atoms, 128 k-points): 49 s on 16 vCPUs (AMD EPYC).", "r²SCAN DFPT permittivity and Born charges with their ground state (7 atoms, 128 k-points, 432-point k-mesh for the density and further k-points of its own for the field's response): 40 s on 16 vCPUs (AMD EPYC).", "r²SCAN+rVV10 single point with band energies, 4 runs (7 atoms, 4×4×4 k-mesh): from 7 s (bands at 15 k-points) to 16 s (bands at 49 k-points) on 4 vCPUs (AMD EPYC), summing to 42 s.", "r²SCAN+rVV10 single point with band energies (7 atoms, 4×4×4 k-mesh, bands at 169 k-points): 51 s on 4 vCPUs (Intel Xeon).", "Together these used 30 vCPU-minutes."]}}